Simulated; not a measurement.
{"property": "core-level binding energies and their shifts (XPS)", "surface": "amorphous SiO₂ with 4.1 OH per nm²", "species": "MgCp2 (bis(cyclopentadienyl)magnesium), adsorbed whole. Its Mg is bonded to 2 O of the surface. Within the adsorbate 3 Mg–C bonds opened.", "structure_from": "r²SCAN+rVV10 in our DFT code relaxed it, after a search with a learned potential. It's the lowest structure found in which the adsorbate stays whole, and its reactions, which may lead lower, weren't searched for. In that functional it lies at -1.13 eV from the clean slab and the free adsorbate.", "series": ["Core levels after adsorption of the compounds MCp2 on amorphous SiO₂ with 4.1 OH per nm², changing the central atom M", "Core levels after adsorption of MgCp2 on hydroxylated amorphous oxides, changing the oxide", "Core levels after adsorption of MgCp2 on hydroxylated SiO₂, changing its form and face", "Core levels after adsorption of MgCp2 on the metals, nitrides and oxides that meet in selective deposition, changing the surface", "Core levels after adsorption of MgCp2 on amorphous SiO₂, changing how the surface is ended"], "slab": "The slab was cut from a glass that the learned potential PET-MAD-S 1.6 quenched from the melt, and that r²SCAN+rVV10 relaxed to zero stress. Its lower part is held, and the cut bonds there are capped with H or OH. That potential chose which silanols to condense, and annealed the top, and r²SCAN+rVV10 then chose among several forms. Here its cell has 60 O, 29 Si, 22 H, Mg and 10 C in all, on 1.45 nm², which makes 0.69 of the added species per nm². This is one patch of 1.5 nm² of one glass, whose sites differ from each other and from other patches'. It has strained small rings, and hollows about 5 Å deep. The clean face is metastable, as a rearranged form of a slab of 101 atoms lies about 1.6 eV lower in r²SCAN+rVV10.", "definition": "A binding energy is the energy that takes one electron out of that atom's core shell, with the other electrons relaxed and the nuclei held, as in the main line of an X-ray photoelectron spectrum (XPS). It counts from the clean face's vacuum level, with the substrate's own lines held where they are on the clean face, as spectra are aligned in practice. A measured spectrum counts from the sample's Fermi level, and so lies several eV lower, so it's the distances between the lines here, the substrate's included, that compare with one. A shift is this line less the other, so that a positive one is a higher binding energy. Its initial-state part is the change in the depth of the shell's Kohn–Sham level without a hole, and its final-state part is the rest, which is negative where the hole is better screened. Satellites, multiplets and vibrations are left out.", "method": "Plane-wave PAW DFT in VASP 6.6.1, in r²SCAN, HSE06 and PBEsol, all on that one structure, with a cutoff of 450 eV, real-space projectors, Gaussian smearing of 0.05 eV, the Γ point, and the Coulomb kernel cut off across the vacuum. The PAW files are O, Si_GW, H, Mg_GW and C. Each energy is the difference of two self-consistent total energies, with and without the hole (ΔSCF). The hole is spherical and has no spin, and the rest of the core is frozen. The runs have no spin. The electron leaves the slab. Our own classical correction turns the thin slab, with a hole in every cell, into a thick solid with one hole. It treats the hole as a charge in a layered dielectric (after Komsa and Pasquarello, Phys. Rev. Lett. 110, 095505, 2013), whose permittivity is the slab's own answer to a field in r²SCAN. With a hole the bands' fillings are held, with few or no empty bands, so VASP's warnings of too few bands and of their order are expected. The energy is minimised until a step gains under 3 meV, or for at most 16 steps (twice, if those still gain over 30), in PBEsol from the ground state's orbitals, and then in each other functional from the last one's. That aims at the state which grows out of the ground state, though where the hole pulls an empty level down, electrons can drift into it. Charges are Bader's, from critic2, and count the hole's own. They're only a rough guide to a shift, since a hole makes its atom's basin swell, and the border between two atoms of one element moves easily. So a species' gain of Bader electrons overstates what the hole draws from the slab, most of all where its atom is bonded to the surface. A bond here is a distance within about 0.4 Å of the sum of two covalent radii.", "scale": "The calculation gives only differences, so each functional is made to match one measured line of each element, which no shift depends on: Mg 2p3/2 at 49.5 eV from the Fermi level in magnesium (as given by the X-Ray Data Booklet), with HSE06 made to match r²SCAN on MgCp2 gas instead; C 1s at 290.84 eV in CH4 gas (as given by Wang and Chong, 2025); O 1s at 539.9 eV in H2O gas (as given by Ozaki et al., 2016); Si 2p3/2 at 107.1 eV in SiH4 gas (our estimate from the 107.3 eV that Ozaki et al., 2016 give for Si 2p, which we take for the doublet's centre). ", "known_errors": "Our lab check was on OH, water and small molecules on oxides, half of them on TiO₂. r²SCAN missed 14 measured shifts between two lines of one element in one sample by 0.30 eV on average, or 11% of their mean size (HSE06 by 0.31 eV and PBEsol by 0.29 eV), and by 1.1 at most, and had the right sign in 14 of the 14 of 0.2 eV or more. It missed 4 distances between lines of unlike elements by 0.34 eV on average, or 0.16% (HSE06 by 0.26 eV and PBEsol by 0.53 eV), and by 0.5 at most. That met our own marks. It had no case like this one, with such a species on this sort of substrate, so these values' errors may be larger. The scale of Mg is set in a metallic crystal, and carries over to other materials less well. On such scales r²SCAN's binding energies of gases were off from measurements by -0.1 to +0.1 eV for Sn, -1.2 to -0.3 eV for Ti, -1.1 to -0.3 eV for Cr, +0.3 to +0.4 eV for Fe and +0.2 to +0.9 eV for Co (at most 0.3%), and no other element was tested. A distance between such a line and another element's has that error too, and shifts between like compounds should be surer. On the molecules by which we chose the PAW files, r²SCAN's shifts differed on average from those of all-electron PySCF, whose whole core relaxes, by 0.29 eV for Mg (12%; 4 molecules; 0.07 eV in the final-state part alone), 0.05 eV for C (1%; 10 molecules; 0.03 eV in the final-state part alone), 0.03 eV for O (2%; 8 molecules; 0.05 eV in the final-state part alone) and 0.18 eV for Si (7%; 6 molecules; 0.11 eV in the final-state part alone). In tests on a few insulators and semiconductors, a line moved by 0.03 eV on average and 0.16 at most with the holes twice as far apart, at the same coverage (21 holes, in PBEsol); by 0.03 eV on average and 0.10 at most with a thicker slab (9 holes, in PBEsol); by 0.01 eV on average and 0.08 at most with a finer k-mesh (15 holes, in PBEsol); by 0.03 eV on average and 0.13 at most with a cutoff of 600 eV and exact projectors (9 holes, in r²SCAN). Between our thin slabs of one compound, the distance of the substrate's own lines from each other varies by up to about 0.4 eV (0.7 in SrTiO₃). No shift of a surface species from a free molecule was checked against measurements, and such a one also has the error of the face's vacuum level. The lines are for this coverage, and include the field of the species in the other cells. In three PBEsol tests outside metals, a quarter of the coverage moved a line by 0.14 to 0.37 eV, or 14 to 27% of the species' change to the vacuum level. A line also depends on its structure: bonds 0.02 Å shorter moved one molecule's Hf 4f by 0.22 eV.", "doubts_on_the_structure": ["It counts as whole, but has 3 Mg–C bonds stretched by over 18%, and so has gone part of the way to a reaction."], "substrate": {"about": "Its own lines are of a hole on one atom near the clean slab's middle, which is only 5 Å under its outermost atoms, moved by their initial-state shifts to the mean of that element's atoms there.", "binding_energy_eV": {"Si 2p3/2": {"r²SCAN": 108.86, "HSE06": 108.91, "PBEsol": 108.59}, "O 1s": {"r²SCAN": 538.2, "HSE06": 538.17, "PBEsol": 538.16}}, "standard_deviation_of_those_atoms'_levels_in_r²SCAN_eV": {"Si": 0.18, "O": 0.16}, "electronic_permittivity_in_the_slab's_middle_in_r²SCAN": 2.3, "change_of_the_vacuum_level_from_the_clean_face's_in_r²SCAN_eV": 0.21}, "lines": [{"line": "Mg 2p3/2", "atom": "Mg1", "which_is": "Mg in MgCp2, bonded to 6 C, and to 2 O of the surface", "atoms_like_it_with_itself": 1, "bond_lengths_ang": {"C": [2.34, 2.37, 2.38, 2.39, 2.43, 2.44], "surface O": [2.08, 2.09]}, "height_over_the_clean_face's_outermost_heavy_atom_ang": 0.0, "binding_energy_eV": {"r²SCAN": 56.26, "HSE06": 56.32, "PBEsol": 56.02}, "shifts": [{"from": "free MgCp2's Mg bonded to 10 C", "eV": {"r²SCAN": -0.4, "HSE06": -0.35, "PBEsol": -0.48}, "initial-state_part_in_r²SCAN_eV": 0.26, "final-state_part_in_r²SCAN_eV": -0.66}], "in_r²SCAN": {"bader_charge_without_and_with_the_hole_e": [1.68, 2.13], "species'_gain_of_bader_electrons_with_the_hole": 0.11, "correction_for_the_hole's_images_already_included_eV": 2.4}}, {"line": "C 1s", "atom": "C2", "which_is": "C in MgCp2, bonded to H, 2 C and Mg", "atoms_like_it_with_itself": 6, "bond_lengths_ang": {"H": [1.08], "C": [1.42, 1.42], "Mg": [2.38]}, "height_over_the_clean_face's_outermost_heavy_atom_ang": -1.3, "binding_energy_eV": {"r²SCAN": 289.19, "HSE06": 289.22, "PBEsol": 289.24}, "shifts": [{"from": "free MgCp2's C bonded to H, 2 C and Mg", "eV": {"r²SCAN": -0.78, "HSE06": -0.79, "PBEsol": -0.84}, "initial-state_part_in_r²SCAN_eV": 0.03, "final-state_part_in_r²SCAN_eV": -0.81}], "in_r²SCAN": {"bader_charge_without_and_with_the_hole_e": [-0.16, -1.3], "species'_gain_of_bader_electrons_with_the_hole": 0.05, "range_of_the_like_atoms'_initial-state_shifts_from_this_one_eV": [-0.14, 0.09], "correction_for_the_hole's_images_already_included_eV": 2.29}}, {"line": "C 1s", "atom": "C3", "which_is": "C in MgCp2, bonded to H and 2 C", "atoms_like_it_with_itself": 4, "bond_lengths_ang": {"H": [1.08], "C": [1.4, 1.43]}, "height_over_the_clean_face's_outermost_heavy_atom_ang": 2.4, "binding_energy_eV": {"r²SCAN": 289.04, "HSE06": 289.06, "PBEsol": 289.16}, "shifts": [{"from": "free MgCp2's C bonded to H, 2 C and Mg", "eV": {"r²SCAN": -0.93, "HSE06": -0.95, "PBEsol": -0.92}, "initial-state_part_in_r²SCAN_eV": -0.27, "final-state_part_in_r²SCAN_eV": -0.66}], "in_r²SCAN": {"bader_charge_without_and_with_the_hole_e": [-0.15, -1.25], "species'_gain_of_bader_electrons_with_the_hole": 0.11, "range_of_the_like_atoms'_initial-state_shifts_from_this_one_eV": [-0.06, 0.16], "correction_for_the_hole's_images_already_included_eV": 2.58}}, {"line": "O 1s", "atom": "O4", "which_is": "surface O bonded to H and Si, and to Mg of the species", "atoms_like_it_with_itself": 2, "bond_lengths_ang": {"H": [1.0], "Si": [1.64], "species Mg": [2.09]}, "height_over_the_clean_face's_outermost_heavy_atom_ang": -0.4, "binding_energy_eV": {"r²SCAN": 538.37, "HSE06": 538.35, "PBEsol": 538.31}, "shifts": [{"from": "the substrate's own line", "eV": {"r²SCAN": 0.17, "HSE06": 0.18, "PBEsol": 0.15}, "initial-state_part_in_r²SCAN_eV": 0.16, "final-state_part_in_r²SCAN_eV": 0.01}], "in_r²SCAN": {"bader_charge_without_and_with_the_hole_e": [-1.53, -0.93], "range_of_the_like_atoms'_initial-state_shifts_from_this_one_eV": [0.0, 0.09], "correction_for_the_hole's_images_already_included_eV": 2.37}}], "agreement_of_the_functionals": {"shifts_whose_sign_they_agree_on": 4, "shifts_whose_sign_they_disagree_on": 0, "their_mean_span": "0.06 eV, or 11% of the shifts' mean size"}, "clean_face's_top_atoms'_binding_energies_in_r²SCAN_eV": ["O bonded to H and Si, 0.0 Å deep: 537.80", "O bonded to H and Si, 0.4 Å deep: 538.92", "O bonded to 2 Si, 2.8 Å deep: 538.15"], "structure": {"about": "In Å, with z along the outward normal. The atoms with lines are numbered, and the rest of the species and the slab's nearest atoms follow.", "cell_ang": [[12.048, 0.0, 0.0], [-0.184, 12.041, 0.0], [0.0, 0.0, 23.0]], "atoms": ["Mg1 0.00 0.00 0.00", "C2 -1.74 -0.92 -1.35", "C3 1.90 0.61 2.34", "O4 1.62 1.23 -0.46", "C -1.25 0.26 -1.96", "C -1.58 1.35 -1.12", "C -2.28 0.85 0.00", "C -2.37 -0.56 -0.13", "H -1.66 -1.92 -1.74", "H -0.74 0.32 -2.91", "H -1.36 2.39 -1.32", "H -2.64 1.44 0.84", "H -2.82 -1.24 0.58", "C 0.48 0.53 2.28", "C 0.12 -0.84 2.43", "C 1.32 -1.58 2.58", "C 2.40 -0.68 2.53", "H 2.48 1.53 2.38", "H -0.21 1.36 2.29", "H -0.88 -1.22 2.51", "H 1.38 -2.64 2.79", "H 3.45 -0.95 2.62", "H 2.00 1.11 0.45", "Si 2.67 1.92 -1.51", "H 1.56 -1.76 0.75", "O 1.35 -1.57 -0.22", "H 7.39 0.31 -0.45", "O 4.13 1.41 -1.07", "O 2.25 1.44 -3.02", "O 2.72 3.52 -1.41", "O 0.38 -3.77 -1.33", "O -1.68 2.41 -4.65", "O -3.92 2.62 -2.64", "O 1.34 -1.77 -2.77", "H 1.93 4.09 -1.40", "O -1.79 4.62 -3.33", "O 0.60 3.32 -3.71", "O -3.84 -2.71 -4.00", "O -3.55 4.82 -1.35", "O -4.05 -0.04 -3.64", "Si 1.54 -2.65 -1.41", "Si -0.83 3.76 -4.30", "O 6.42 0.31 -0.55", "Si -2.46 5.62 -2.25", "O -1.40 -0.87 -6.22"]}, "run_times": ["the ground state of a slab in VASP, in PBEsol and then r²SCAN and then HSE06, with its answer to a field (122 atoms): 716 s on 16 vCPUs (Intel Xeon).", "a core hole of a slab in VASP, in PBEsol and then r²SCAN and then HSE06, 4 runs (122 atoms): 464 to 583 s each on 16 vCPUs (AMD EPYC, Intel Xeon)."]}